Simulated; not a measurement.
{"formula": "Zr5SiBi3", "space_group": "P6_3/mcm", "property": "relaxed structure and formation energy", "method": {"name": "r²SCAN", "program": "dft", "known_error": "On compounds other than oxides and halides in our tests, it missed measured formation enthalpies by 0.06 eV per atom and volumes by 1.6% on average. Its competing phases and elements may have used any of our builds. Put on one zero, their energies agreed within 0.13 meV per atom in nine of ten, but about one magnetic run in fifty ended in another state."}, "notes": ["A learned potential took the relaxation's first steps, and DFT finished it. No distortion of lower symmetry was looked for, except any that an order of spins or orbitals brings, so the crystal may be unstable against one.", "The values with spin–orbit coupling rest on a further run, with no atom moved. All the others leave it out. In our tests on four compounds of Pb, formation energies lay 0.12 eV per atom below measured enthalpies on average without the coupling, and 0.03 below with it.", "The hull is built from a list of measured and predicted phases of these elements, in the same method. Most of those were relaxed by a learned potential and then loosely by DFT, which in a few left the potential's cell as it was.", "In our tests the cohesive energies of 22 transition metals missed by 0.4 eV per atom on average, and a compound carries its elements' errors in proportion.", "Without spin–orbit coupling, which lowers free atoms of Tl, Pb, Bi and Po, the cohesive energy is too high.", "The states at the Fermi level are averaged over about 0.1 eV.", "A label such as Zr1 counts that element's sites, in the structure's order.", "The formation energy is relative to ω-Zr (lower in r²SCAN than its usual form), diamond Si and rhombohedral Bi.", "Our list of phases has no other structure of this formula, so none was compared."], "values": {"formation_energy_eV_per_atom": -0.607, "energy_above_hull_meV_per_atom": 9, "cohesive_energy_eV_per_atom": 5.05, "band_gap_eV": 0.0, "states_at_fermi_level_per_eV_per_atom": 0.46, "unenhanced_sommerfeld_coefficient_mJ_per_K2_per_mol_of_atoms": 1.08, "density_g_per_cm3": 9.27, "volume_Å3_per_atom": 22.13, "magnetic_order": "none", "formation_energy_with_spin_orbit_eV_per_atom": -0.573, "band_gap_with_spin_orbit_eV": 0.0, "states_at_fermi_level_with_spin_orbit_per_eV_per_atom": 0.5, "dimensions_of_bonding": 3, "is_polar": false, "nearest_neighbours_Å": {"Zr–Si": 2.69, "Zr–Zr": 2.96, "Zr–Bi": 3.06}, "neighbours": {"Zr1": "8 Zr (2 at 2.96 and 6 at 3.65 Å) and 6 Bi at 3.08 Å", "Zr2": "2 Si at 2.69 Å (67° apart), 5 Bi (2 at 3.06, 1 at 3.08 and 2 at 3.21 Å) and 8 Zr (4 at 3.65 and 4 at 3.72 Å)", "Si": "6 Zr at 2.69 Å and 2 Si at 2.96 Å", "Bi": "9 Zr (2 at 3.06, 5 at 3.08 and 2 at 3.21 Å) and 2 Bi at 3.49 Å"}, "shortest_distances_of_other_pairs_Å": {"Si–Bi": 3.78}, "lowest_mixture_of_other_formulas": [{"formula": "Zr4SiBi2", "space_group": "I4/mcm", "share_of_atoms": 0.778, "formation_energy_eV_per_atom": -0.656, "structure_is_from": "our own calculations"}, {"formula": "ZrBi", "space_group": "Cmcm", "share_of_atoms": 0.222, "formation_energy_eV_per_atom": -0.477, "structure_is_from": "the Materials Project"}], "energy_above_that_mixture_meV_per_atom": 9}, "structure": {"cell": {"a": 8.806, "c": 5.93}, "sites": [["Zr", "4d", "1/3", "2/3", 0], ["Zr", "6g", 0.2553, 0, 0.25], ["Si", "2b", 0, 0, 0], ["Bi", "6g", 0.6049, 0, 0.25]], "relaxed_in": "r²SCAN", "before_relaxation": {"source": "a calculated one from the Open Quantum Materials Database", "space_group": "P6_3/mcm", "cell": {"a": 8.81, "c": 5.943}, "sites": [["Zr", "4d", "1/3", "2/3", 0], ["Zr", "6g", 0.2551, 0, 0.25], ["Si", "2b", 0, 0, 0], ["Bi", "6g", 0.6052, 0, 0.25]]}}, "notes_on_the_results": {"notes": ["The relaxed crystal is itself among the listed phases, one built by analogy with a form of Zr₅SiSb₃.", "No lower state came from starting with parallel or opposed spins."]}, "run_times": {"relaxation_and_ground_state": ["The learned potential PET-MAD, first guess at the structure, which DFT may not use (18 atoms): 13 s on 4 vCPUs (AMD EPYC).", "r²SCAN single point, 6 runs (18 atoms): from 17 s (96 k-points, light settings) to 44 s (96 k-points, spin-polarised, light settings) on 4 vCPUs (AMD EPYC), summing to 2.9 min.", "r²SCAN single point, 5 runs: from 11 s (18 atoms, 324 k-points) to 42 s (36 atoms, 48 k-points, spin-polarised, light settings) on 16 vCPUs (AMD EPYC), summing to 1.8 min.", "r²SCAN relaxation (18 atoms, 175 k-points, 6 steps): 16 s on 16 vCPUs (AMD EPYC).", "r²SCAN single point with band energies (18 atoms, 175 k-points, bands at 78 k-points): 18 s on 16 vCPUs (AMD EPYC).", "r²SCAN single point with density of states (18 atoms, 80 k-points, 640-point k-mesh for the density of states): 14 s on 16 vCPUs (AMD EPYC).", "r²SCAN+SOC single point with density of states (18 atoms, 80 k-points, 640-point k-mesh for the density of states): 37 s on 16 vCPUs (Intel Xeon).", "Together these used 64 vCPU-minutes."]}}